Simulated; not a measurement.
{"formula": "Sc4RuZn", "space_group": "P4/mmm", "property": "magnetic moments under pressure", "method": {"name": "r²SCAN, from cells of slightly less and more volume with the shape and atoms relaxed, at 0 K", "program": "dft", "known_error": "In our tests of r²SCAN on three strongly magnetic metals, the net moment's fall with pressure was within 12% of the measured one in two of them, but three times too small in YFe₂, and in 29 crystals whose d ln m/d ln V was 1 or more, another meta-GGA found no magnetic order in half, and typically differed by a factor of two in the rest."}, "caution": "Some of these results are doubtful; see the notes after them.", "structure": {"cell": {"a": 3.257, "c": 11.484}, "sites": [["Sc", "2g", 0, 0, 0.3537], ["Sc", "2h", 0.5, 0.5, 0.1312], ["Ru", "1a", 0, 0, 0], ["Zn", "1d", 0.5, 0.5, 0.5]], "relaxed_in": "r²SCAN", "starting_structure": "a calculated one from the Alexandria database"}, "values": {"log_moment_slope_with_log_volume": -3.45, "hydrostatic_bulk_modulus_GPa": 74.9}, "ground_state": {"method": "r²SCAN", "program": "dft", "energy_above_hull_meV_per_atom": 44, "magnetic_order": "antiferromagnetic"}, "notes_on_the_results": {"notes": ["With 2% less and more volume (steps of 0.02 in ln V), and the shape and atoms relaxed, in the same magnetic order, the pressure changes by +1.55 and −1.44 GPa, which is a bulk modulus of 74.9 GPa. Each 1% of volume changes a by 0.23% and c by 0.53%.", "The integral of the spin density's size, which is 0.20 μB per atom, changes by +8.12% when squeezed and by −5.68% when stretched, so d ln m/d ln V is −3.45.", "Its elastic constants didn't settle whether the structure is mechanically stable, and these results are for it with its symmetry kept.", "The remaining notes are on the crystal's structure and ground state.", "Only some starts reach its moments, and DFT often gives such a metal moments that the real one lacks, so this one's may not be real."]}, "run_times": {"this_property": ["r²SCAN relaxation in a fixed cell, 5 runs (6 atoms, 726 k-points, spin-polarised): from 23 s (4 steps) to 52 s (3 steps) on 16 vCPUs, summing to 3.2 min."]}}